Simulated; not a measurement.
{"series": "Wet etching by HOCl, as an oxidant, with 3 further water molecules: M(OH)₂ with two M′H₃ groups, one of which leaves", "what_changes": "the elements M and M′", "about": "These values are gathered from the members' own records, and the series may have further members that aren't given here. A pair of members is compared in the methods that have both. The methods disagree on it if two put it in opposite orders, each by more than any stated margin, and it's otherwise too close to tell if one is within that margin. Signs are counted likewise. A percentage is null where the mean size is within the margin. Agreement between methods doesn't show that they're right.", "quantities": [{"quantity": "the free-energy barrier at 25 °C, in kJ/mol, as the largest rise from the separate reactants, their complex or an intermediate", "methods_and_checks": ["Each cluster is a free molecule, whose name gives the bond that breaks after a dash, or as atoms 1 and 2 of its SMILES, and one step's rate isn't a film's etch rate. The functionals' values are def2-TZVPD single points by PySCF 2.15.1, in SMD water unless another continuum is named, on B3LYP-D4's structures, which a learned potential proposed, and with B3LYP-D4's vibrations. Any CCSD(T) is Psi4 1.11's DLPNO, with MP2's correction to the basis limit and ωB97M-V's solvation. The separate reactants are the cluster alone, and the etchant with its waters, each at 1 mol/L but for water, which is pure. Every method's barrier is along the path whose top is the lowest found by ωB97M-V, though it may start from a minimum beside that path, and every method's highest free energy is on that same path, which needn't be the lowest by the other methods. These calculations missed their check against measurements. ωB97M-V's barriers are 13 kJ/mol (17%) off on average for molecules in water, and order 49 of 53 clearly different pairs rightly, but its differences are about as far off as the measured ones are large. Against films' etch rates it's 27 kJ/mol (30%) off for Si, Ge and their compounds, and 44 (54%) too low for metals' oxides. It orders only 24 of 35 clear pairs of films rightly, and wrongly makes nitride faster than silica in dilute HF, and Ge slower than Si in H₂O₂.", "The products' complex is the lowest oxidised form that was found, which may lie further steps beyond the last saddle.", "The search sought only the transfer of the oxidant's O, and not of its Cl, which may be much faster."], "members": [{"member": "Si(SiH₃)(OH)₂–SiH₃", "note": "Oxidation in one step.", "ωB97M-V": 74.0, "PBE0-D3(BJ)": 67.3, "r²SCAN-D4": 54.1, "LC-ωPBE-D3(BJ)": 76.4, "CCSD(T)": 84.3, "ωB97M-V in C-PCM": 84.1}, {"member": "Si(GeH₃)(OH)₂–GeH₃", "note": "Oxidation in several steps.", "ωB97M-V": 86.2, "PBE0-D3(BJ)": 72.9, "r²SCAN-D4": 53.6, "LC-ωPBE-D3(BJ)": 101.4, "ωB97M-V in C-PCM": 95.4}, {"member": "Ge(SiH₃)(OH)₂–SiH₃", "note": "Oxidation in several steps.", "ωB97M-V": 65.6, "PBE0-D3(BJ)": 57.0, "r²SCAN-D4": 50.6, "LC-ωPBE-D3(BJ)": 82.7, "ωB97M-V in C-PCM": 66.8}, {"member": "Ge(GeH₃)(OH)₂–GeH₃", "note": "Oxidation in several steps. Its record lists a doubt.", "ωB97M-V": 103.8, "PBE0-D3(BJ)": 82.1, "r²SCAN-D4": 55.3, "LC-ωPBE-D3(BJ)": 131.1, "ωB97M-V in C-PCM": 106.2}], "agreement": {"margin": 4.0, "all methods": {"on_each_member's_sign": {"agree": 4, "disagree": 0}, "on_each_pair's_order": {"agree": 1, "disagree": 1, "too_close_to_tell": 4}}, "PBE0-D3(BJ) against ωB97M-V": {"on_each_member's_sign": {"agree": 4, "disagree": 0}, "on_each_pair's_order": {"agree": 6, "disagree": 0}, "mean_difference": -12.6, "mean_absolute_difference_as_percent_of_the_mean_size": 15.3, "mean_absolute_difference_in_changes_between_members_as_percent_of_their_mean_size": 39.2}, "r²SCAN-D4 against ωB97M-V": {"on_each_member's_sign": {"agree": 4, "disagree": 0}, "on_each_pair's_order": {"agree": 1, "disagree": 0, "too_close_to_tell": 5}, "mean_difference": -29.0, "mean_absolute_difference_as_percent_of_the_mean_size": 35.2, "mean_absolute_difference_in_changes_between_members_as_percent_of_their_mean_size": 89.3}, "LC-ωPBE-D3(BJ) against ωB97M-V": {"on_each_member's_sign": {"agree": 4, "disagree": 0}, "on_each_pair's_order": {"agree": 5, "disagree": 1}, "mean_difference": 15.5, "mean_absolute_difference_as_percent_of_the_mean_size": 18.8, "mean_absolute_difference_in_changes_between_members_as_percent_of_their_mean_size": 60.4}, "ωB97M-V in C-PCM against ωB97M-V": {"on_each_member's_sign": {"agree": 4, "disagree": 0}, "on_each_pair's_order": {"agree": 6, "disagree": 0}, "mean_difference": 5.73, "mean_absolute_difference_as_percent_of_the_mean_size": 6.9, "mean_absolute_difference_in_changes_between_members_as_percent_of_their_mean_size": 26.4}}}, {"quantity": "the path's highest free energy above the separate reactants at 25 °C, in kJ/mol", "methods_and_checks": ["Each cluster is a free molecule, whose name gives the bond that breaks after a dash, or as atoms 1 and 2 of its SMILES, and one step's rate isn't a film's etch rate. The functionals' values are def2-TZVPD single points by PySCF 2.15.1, in SMD water unless another continuum is named, on B3LYP-D4's structures, which a learned potential proposed, and with B3LYP-D4's vibrations. Any CCSD(T) is Psi4 1.11's DLPNO, with MP2's correction to the basis limit and ωB97M-V's solvation. The separate reactants are the cluster alone, and the etchant with its waters, each at 1 mol/L but for water, which is pure. Every method's barrier is along the path whose top is the lowest found by ωB97M-V, though it may start from a minimum beside that path, and every method's highest free energy is on that same path, which needn't be the lowest by the other methods. These calculations missed their check against measurements. ωB97M-V's barriers are 13 kJ/mol (17%) off on average for molecules in water, and order 49 of 53 clearly different pairs rightly, but its differences are about as far off as the measured ones are large. Against films' etch rates it's 27 kJ/mol (30%) off for Si, Ge and their compounds, and 44 (54%) too low for metals' oxides. It orders only 24 of 35 clear pairs of films rightly, and wrongly makes nitride faster than silica in dilute HF, and Ge slower than Si in H₂O₂.", "The products' complex is the lowest oxidised form that was found, which may lie further steps beyond the last saddle.", "The search sought only the transfer of the oxidant's O, and not of its Cl, which may be much faster."], "members": [{"member": "Si(SiH₃)(OH)₂–SiH₃", "ωB97M-V": 74.0, "PBE0-D3(BJ)": 67.3, "r²SCAN-D4": 54.1, "LC-ωPBE-D3(BJ)": 76.4, "CCSD(T)": 84.3, "ωB97M-V in C-PCM": 84.1}, {"member": "Si(GeH₃)(OH)₂–GeH₃", "ωB97M-V": 86.2, "PBE0-D3(BJ)": 72.9, "r²SCAN-D4": 53.6, "LC-ωPBE-D3(BJ)": 101.4, "ωB97M-V in C-PCM": 95.4}, {"member": "Ge(SiH₃)(OH)₂–SiH₃", "ωB97M-V": 65.6, "PBE0-D3(BJ)": 57.0, "r²SCAN-D4": 50.6, "LC-ωPBE-D3(BJ)": 82.7, "ωB97M-V in C-PCM": 66.8}, {"member": "Ge(GeH₃)(OH)₂–GeH₃", "ωB97M-V": 103.8, "PBE0-D3(BJ)": 82.1, "r²SCAN-D4": 55.3, "LC-ωPBE-D3(BJ)": 131.1, "ωB97M-V in C-PCM": 106.2}], "agreement": {"margin": 4.0, "all methods": {"on_each_member's_sign": {"agree": 4, "disagree": 0}, "on_each_pair's_order": {"agree": 1, "disagree": 1, "too_close_to_tell": 4}}, "PBE0-D3(BJ) against ωB97M-V": {"on_each_member's_sign": {"agree": 4, "disagree": 0}, "on_each_pair's_order": {"agree": 6, "disagree": 0}, "mean_difference": -12.6, "mean_absolute_difference_as_percent_of_the_mean_size": 15.3, "mean_absolute_difference_in_changes_between_members_as_percent_of_their_mean_size": 39.2}, "r²SCAN-D4 against ωB97M-V": {"on_each_member's_sign": {"agree": 4, "disagree": 0}, "on_each_pair's_order": {"agree": 1, "disagree": 0, "too_close_to_tell": 5}, "mean_difference": -29.0, "mean_absolute_difference_as_percent_of_the_mean_size": 35.2, "mean_absolute_difference_in_changes_between_members_as_percent_of_their_mean_size": 89.3}, "LC-ωPBE-D3(BJ) against ωB97M-V": {"on_each_member's_sign": {"agree": 4, "disagree": 0}, "on_each_pair's_order": {"agree": 5, "disagree": 1}, "mean_difference": 15.5, "mean_absolute_difference_as_percent_of_the_mean_size": 18.8, "mean_absolute_difference_in_changes_between_members_as_percent_of_their_mean_size": 60.4}, "ωB97M-V in C-PCM against ωB97M-V": {"on_each_member's_sign": {"agree": 4, "disagree": 0}, "on_each_pair's_order": {"agree": 6, "disagree": 0}, "mean_difference": 5.73, "mean_absolute_difference_as_percent_of_the_mean_size": 6.9, "mean_absolute_difference_in_changes_between_members_as_percent_of_their_mean_size": 26.4}}}, {"quantity": "the free energy of the whole reaction with the neutral reagent, between separate molecules with no explicit water at 25 °C, in kJ/mol", "methods_and_checks": ["Each cluster is a free molecule, whose name gives the bond that breaks after a dash, or as atoms 1 and 2 of its SMILES, and one step's rate isn't a film's etch rate. The functionals' values are def2-TZVPD single points by PySCF 2.15.1, in SMD water unless another continuum is named, on B3LYP-D4's structures, which a learned potential proposed, and with B3LYP-D4's vibrations. Any CCSD(T) is Psi4 1.11's DLPNO, with MP2's correction to the basis limit and ωB97M-V's solvation. The separate reactants are the cluster alone, and the etchant with its waters, each at 1 mol/L but for water, which is pure.", "Against eight measured equilibria, ωB97M-V's net reactions are 28 kJ/mol (109%) too favourable for the four in which HF replaces a borate's OH, and 6 (47%) off on average for the rest."], "members": [{"member": "Si(SiH₃)(OH)₂–SiH₃", "ωB97M-V": -461.3, "PBE0-D3(BJ)": -435.6, "r²SCAN-D4": -453.2, "LC-ωPBE-D3(BJ)": -453.5, "CCSD(T)": -465.5, "ωB97M-V in C-PCM": -466.6}, {"member": "Si(GeH₃)(OH)₂–GeH₃", "ωB97M-V": -385.3, "PBE0-D3(BJ)": -365.8, "r²SCAN-D4": -380.2, "LC-ωPBE-D3(BJ)": -382.6, "CCSD(T)": -386.3, "ωB97M-V in C-PCM": -385.3}, {"member": "Ge(SiH₃)(OH)₂–SiH₃", "ωB97M-V": -371.7, "PBE0-D3(BJ)": -351.3, "r²SCAN-D4": -367.1, "LC-ωPBE-D3(BJ)": -368.9, "CCSD(T)": -374.7, "ωB97M-V in C-PCM": -375.1}, {"member": "Ge(GeH₃)(OH)₂–GeH₃", "ωB97M-V": -293.3, "PBE0-D3(BJ)": -278.7, "r²SCAN-D4": -291.6, "LC-ωPBE-D3(BJ)": -296.2, "CCSD(T)": -295.2, "ωB97M-V in C-PCM": -292.0}], "agreement": {"margin": 4.0, "all methods": {"on_each_member's_sign": {"agree": 4, "disagree": 0}, "on_each_pair's_order": {"agree": 6, "disagree": 0}}, "PBE0-D3(BJ) against ωB97M-V": {"on_each_member's_sign": {"agree": 4, "disagree": 0}, "on_each_pair's_order": {"agree": 6, "disagree": 0}, "mean_difference": 20.0, "mean_absolute_difference_as_percent_of_the_mean_size": 5.3, "mean_absolute_difference_in_changes_between_members_as_percent_of_their_mean_size": 6.6}, "r²SCAN-D4 against ωB97M-V": {"on_each_member's_sign": {"agree": 4, "disagree": 0}, "on_each_pair's_order": {"agree": 6, "disagree": 0}, "mean_difference": 4.88, "mean_absolute_difference_as_percent_of_the_mean_size": 1.3, "mean_absolute_difference_in_changes_between_members_as_percent_of_their_mean_size": 3.8}, "LC-ωPBE-D3(BJ) against ωB97M-V": {"on_each_member's_sign": {"agree": 4, "disagree": 0}, "on_each_pair's_order": {"agree": 6, "disagree": 0}, "mean_difference": 2.6, "mean_absolute_difference_as_percent_of_the_mean_size": 1.1, "mean_absolute_difference_in_changes_between_members_as_percent_of_their_mean_size": 6.2}, "CCSD(T) against ωB97M-V": {"on_each_member's_sign": {"agree": 4, "disagree": 0}, "on_each_pair's_order": {"agree": 6, "disagree": 0}, "mean_difference": -2.52, "mean_absolute_difference_as_percent_of_the_mean_size": 0.7, "mean_absolute_difference_in_changes_between_members_as_percent_of_their_mean_size": 2.1}, "ωB97M-V in C-PCM against ωB97M-V": {"on_each_member's_sign": {"agree": 4, "disagree": 0}, "on_each_pair's_order": {"agree": 6, "disagree": 0}, "mean_difference": -1.85, "mean_absolute_difference_as_percent_of_the_mean_size": 0.7, "mean_absolute_difference_in_changes_between_members_as_percent_of_their_mean_size": 4.5}}}]}